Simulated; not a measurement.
{"formula": "La2PtBr2", "space_group": "R-3m", "property": "band gap", "method": {"name": "HSE06, without phonons or spin–orbit coupling, but for the values that name the coupling", "program": "dft", "known_error": "In our tests HSE06 closed several narrow gaps, of up to 0.3 eV, and an optical one of 0.75 eV. A zero can also be false where the real crystal has a lower symmetry."}, "notes": ["The calculation keeps the crystal's symmetry, so it could miss a gap that needs orbitals or charges to order, or atoms to pair.", "The change that spin–orbit coupling makes to the gap is from HSE06 made self-consistent with it.", "A gap that the coupling opens usually lies between inverted bands.", "The remaining notes are on the crystal's structure and ground state.", "The ground state's two gaps alone don't show whether spin–orbit coupling has inverted the bands."], "values": {"band_gap_eV": 0.0, "band_gap_with_spin_orbit_eV": 0.3}, "structure": {"cell": {"a": 4.193, "c": 31.116}, "sites": [["La", "6c", 0, 0, 0.3881], ["Pt", "3a", 0, 0, 0], ["Br", "6c", 0, 0, 0.2155]], "relaxed_in": "r²SCAN+rVV10", "starting_structure": "a guess, made by putting other elements into another crystal's structure, and relaxing or resizing it with learned potentials"}, "ground_state": {"method": "r²SCAN+rVV10", "program": "dft", "energy_above_hull_meV_per_atom": 36, "band_gap_eV": 0.0, "band_gap_with_spin_orbit_eV": 0.08, "magnetic_order": "none"}, "notes_on_the_results": {"notes": ["The valence and conduction bands overlap, by at least 0.15 eV."]}, "run_times": {"this_property": ["HSE06 single point with band energies (5 atoms, 100 k-points, bands at 10 k-points): 64 s on 16 vCPUs (Intel Xeon).", "HSE06 single point (5 atoms, 100 k-points): 16 s on 16 vCPUs (Intel Xeon).", "HSE06+SOC single point with band energies, 3 runs (5 atoms, 100 k-points): from 2.5 min (bands at 4 k-points) to 3.7 min (bands at 18 k-points) on 16 vCPUs (Intel Xeon), summing to 9.6 min.", "Together these used 2.9 vCPU-hours."]}}